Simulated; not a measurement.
{"formula": "AgGaTeS", "space_group": "Cc", "property": "surface energy and band edges", "of": {"face": "(0 1 0)", "termination": "Ag, with Te at 0.18 Å beneath it as cut"}, "method": {"name": "r²SCAN+rVV10 on a slab, with HSE06 for the band edges that are marked so", "program": "dft", "known_error": "In our tests on ten faces, ionisation energies were on average 0.4 eV off in HSE06 and 0.8 in r²SCAN, and up to 1.1 and 1.7 too low (MgO), and seven faces' affinities 0.3 and 0.4 eV off on average, and up to 0.9 and 1.2; the surface energy is untested."}, "notes": ["The cut breaks 4.2 Ag–S (2.53 Å) and 4.2 Ga–Te (2.60 Å) bonds per nm², for the two new faces together.", "The slab is bare and stoichiometric. A learned potential (PET-OMat) chose its cut and starting positions, from which r²SCAN+rVV10 relaxed it, with its middle held. A reconstruction may have been missed.", "The values leave out spin–orbit coupling.", "The remaining notes are on the crystal's structure and ground state.", "r²SCAN+rVV10 puts Cu's and Ag's filled d levels too high, so such a compound's gap is typically 0.6 to 1.1 eV too narrow, and can close."], "structure": {"cell": {"a": 8.519, "b": 8.545, "c": 6.87, "beta": 125.84}, "sites": [["Ag", "4a", 0, 0.152, 0], ["Ga", "4a", 0.0377, 0.3894, 0.5004], ["Te", "4a", 0.1611, 0.1314, 0.7473], ["S", "4a", 0.1377, 0.3969, 0.253]], "relaxed_in": "r²SCAN+rVV10", "starting_structure": "a calculated one, made by putting other elements into a structure from the Materials Project or the Crystallography Open Database and relaxing it with the learned potential PET-OMat", "slab": {"atoms": 40, "thickness_A": 21.4, "surface_cell": {"a": 6.87, "b": 7.16, "gamma": 105.3}}}, "values": {"surface_energy_J_per_m2": 0.45, "ionisation_energy_eV": 5.42, "electron_affinity_eV": 4.33, "ionisation_energy_hse06_eV": 5.75, "electron_affinity_hse06_eV": 4.11, "gap_at_face_eV": 1.09, "tensile_surface_stress_averaged_over_directions_N_per_m": 0.7, "outer_atoms_move_out_from_slab_middle_A": {"Ag": -0.72}}, "ground_state": {"method": "r²SCAN+rVV10", "program": "dft", "energy_above_hull_meV_per_atom": 27, "magnetic_order": "none"}, "notes_on_the_results": {"notes": ["Another cut of this face gives 0.47 J/m²."]}, "run_times": {"this_property": ["The learned potential PET-OMat, first guess at the structure, which DFT may not use (8 atoms): 8 s on 4 vCPUs (Intel Xeon).", "The learned potential PET-OMat, screening and relaxations of candidate slabs, 5 runs (at most 128 atoms): from 42 s (1 face) to 3.9 min (13 faces) on 16 vCPUs (Intel Xeon), summing to 7.8 min.", "r²SCAN+rVV10 relaxation in a fixed cell, 6 runs (cell with vacuum): from 28 s (24 atoms, 9 k-points, 5 steps) to 69 s (64 atoms, 3 k-points, 6 steps) on 16 vCPUs (AMD EPYC), summing to 4.5 min.", "r²SCAN+rVV10 single point, 9 runs: from 13 s (8 atoms, 54 k-points) to 72 s (24 atoms, 9 k-points, cell with vacuum) on 4 vCPUs (AMD EPYC), summing to 4.9 min.", "r²SCAN+rVV10 single point, 11 runs (cell with vacuum): from 16 s (40 atoms, 2 k-points) to 69 s (64 atoms, 8 k-points) on 16 vCPUs (AMD EPYC), summing to 6.1 min.", "r²SCAN+rVV10 single point with band energies, 3 runs (cell with vacuum): from 61 s (40 atoms, 9 k-points, bands at 20 k-points) to 3.0 min (64 atoms, 8 k-points, bands at 17 k-points) on 16 vCPUs (AMD EPYC), summing to 5.0 min.", "r²SCAN+rVV10 single point with band energies, 2 runs (8 atoms, bands at 1 k-point): 11 s (36 k-points) and 17 s (75 k-points) on 4 vCPUs (AMD EPYC).", "HSE06 single point with band energies (8 atoms, 75 k-points, bands at 4 k-points): 43 s on 16 vCPUs (AMD EPYC).", "HSE06 single point, 3 runs (cell with vacuum): from 5.3 min (24 atoms, 4 k-points) to 6.5 min (40 atoms, 2 k-points) on 16 vCPUs (AMD EPYC), summing to 17 min.", "Together these used 11 vCPU-hours.", "These runs were for 8 cuts of its faces together."]}}